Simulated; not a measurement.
{"formula": "V3CoNi4", "space_group": "I4/mmm", "property": "optical response and colour of a metal", "method": {"name": "r²SCAN", "program": "dft", "known_error": "In our tests on 21 metals, its reflectance near 633 nm missed the measured one by 4 percentage points in the median, but by 19 to 28 in copper, TiN and AuAl₂, and in an earlier test by 38 in VN."}, "notes": ["The spectrum is that of independent particles, without local fields or spin–orbit coupling. The free electrons' damping isn't calculated, but taken as 0.1 eV. The transitions between bands are smeared by 0.1 eV, and their lifetimes, which would smooth peaks and dips, are left out.", "A reflectance is a flat surface's at normal incidence, and the colour is that of its mirror reflection in daylight. They and ε are means over polarisations. The film is free-standing and has that mean ε, and the sunlight is AM1.5G. The sphere is far smaller than the wavelength, and a value for a range is a mean over photon energy.", "These are the figures of the magnetic order that is given, and can change much with that order. The plasma energy and colour can be far off if the moments are false.", "The lowest plasmon is taken as the first energy at which ε₁ rises through zero with an ε₂ under 2, or under 5 if that zero is sharp. The strongest peak of energy loss can lie far higher. Over 8 eV ε₁ often grazes zero, so the plasmon can be many eV wide, and another zero could have counted. Its energy hasn't been tested against measurement.", "The remaining notes are on the crystal's structure and ground state.", "r²SCAN puts the magnetic metals Cr, Fe and Co too low in energy beside many of their compounds, so one that has been made can seem unstable, most of all where that element is among its competing phases.", "r²SCAN can give a metal moments that are too large, or that the real one lacks, and can choose the wrong order."], "values": {"unscreened_plasma_energy_of_free_electrons_eV": 4.0, "least_unscreened_plasma_energy_over_polarisations_eV": 2.82, "polarisation_of_plasmon_and_onset": "across c", "lowest_plasmon_eV": 13.86, "interband_onset_eV": null, "reflectance_percent": {"450 nm": 63, "550 nm": 63, "633 nm": 64, "650 nm": 64}, "permittivity_at_633_nm": {"ε1": -1.7, "ε2": 37}, "interband_ε2": {"0.5 eV": 66, "0.75 eV": 63, "1 eV": 51, "1.25 eV": 48, "1.5 eV": 45, "2 eV": 36, "3 eV": 24, "5 eV": 9.1}, "plasmonic_quality_−ε1/ε2_at_633_nm": 0.05, "colour_CIELAB": {"L*": 84, "a*": 0, "b*": 0, "C*": 0}, "sunlight_absorbed_by_an_opaque_piece_percent": 35, "daylight_through_a_10_nm_film_percent": 12, "width_of_hyperbolic_range_eV": 0.0, "absorption_of_a_small_sphere_in_water_um2_per_um3": {"400 to 700 nm": 8.8, "700 to 1350 nm": 2.9}, "mean_interband_ε2_from_800_to_2500_nm": 54}, "structure": {"cell": {"a": 3.496, "c": 14.782}, "sites": [["V", "2a", 0, 0, 0], ["V", "4e", 0, 0, 0.2529], ["Co", "2b", 0, 0, 0.5], ["Ni", "8g", 0, 0.5, 0.1212]], "relaxed_in": "r²SCAN", "starting_structure": "a calculated one from the Alexandria database"}, "ground_state": {"method": "r²SCAN", "program": "dft", "energy_above_hull_meV_per_atom": 52, "magnetic_order": "ferrimagnetic"}, "notes_on_the_results": {"notes": ["The free electrons' plasma energy is 4.00 eV (4.5 across c and 2.8 along c). The plasmon is given for light polarised across c, where the crystal conducts best. That polarisation's ε₁ first rises through zero at 0.66 eV, but with an ε₂ of 79 that is too damped to count as a plasmon. The lowest zero that is sharp, or has little loss, is the plasmon at 13.86 eV.", "For light polarised across c, the ε₂ of the transitions between bands is already over 1 at 0.3 eV, the lowest energy that is looked at, so no onset is given. A clear window, in which it stays under 1 just above the plasmon, is looked for only where the plasmon lies under 5 eV.", "At 633 nm, by axis, ε is −5.0 + 38i across c and 4.7 + 35i along c. Depending on the polarisation, it reflects 66% across c and 60% along c, a contrast of 5 points by the unrounded values.", "The absorption of a small sphere of it in water has no strong, clear peak between 0.5 and 5 eV, but rises to 53 μm² per μm³ by 5 eV. The sphere's plasmon needs ε₁ near −3.5 and a small ε₂.", "From 1.56 eV to 2.55 eV, ε₁ is negative for one polarisation and positive for another, and that is the widest of several such stretches. But to count as hyperbolic it has to be larger in size than ε₂ in both, and no such range is 0.05 eV wide. Within that stretch it comes nearest at 2.36 eV, where ε is −8.4 + 30i across c and 4.6 + 32i along c."]}, "run_times": {"this_property": ["r²SCAN single point with independent-particle optics (8 atoms, 1,125 k-points, 137 bands, k·p interpolation between the k-points, spin-polarised): 3.7 min on 4 vCPUs (AMD EPYC)."]}}